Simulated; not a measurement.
{"formula": "Na4La3NpTe8", "space_group": "R-3m", "property": "orbital make-up of the electronic states", "method": {"name": "r²SCAN+rVV10, with Löwdin's projections of the states", "program": "our DFT code", "known_error": "In our tests on 61 crystals, our DFT code and VASP agreed within 0.05 eV on a centre and 1 point on a share nine times in ten, but another choice of orbitals often changes a share by 10 to 60% of itself, and typically moves a centre by 0.1 eV, or by 0.3 for an early metal's d and 0.7 for a metal's p."}, "notes": ["Our DFT code projects the states on free atoms' orbitals, made orthogonal by Löwdin's method, and our own script averages over energy, so counts and shares are approximate.", "A shell's centre is the mean energy of the middle 80% of its filled states, over all its element's atoms, and its marks are the means around their 10% and 90% points. Its count includes its share of the bonds, so a formally empty shell has one too.", "Energies are from the valence-band top, and states are counted down to −12 eV, or −17 for La 5d, Np 6d, Te 5s and Te 5p. A shell may have gaps between its marks, so its centre is a mean and needn't be a level. Weight in a distant band can pull a mark far out, and the centre too.", "In reality the 5f states of Np are much changed by spin–orbit coupling and by correlation, which are left out, so their figures are only a rough guide.", "The shares of the highest filled and the lowest empty state are means over any states that are degenerate with them. Those within 0.3 eV can differ, since a flatter band nearby can outweigh that state.", "The rest of the states lies in shells that aren't named, such as most elements' outer s, or in no orbital, as between the atoms. Most metals' empty p shells aren't projected on, so their neighbours' counts and shares take in part of that weight.", "The d shells of La and Np are wide enough to take in part of the neighbours' states, so their weight in the filled states can be too high.", "The f shell of La is empty in the free atom, so its count is mixed in from other states, and its weight in the filled states depends much on the projection.", "These states are calculated without spin–orbit coupling, which would split Te 5p, and could mix or swap the make-up of the band edges.", "The remaining notes are on the crystal's structure and ground state.", "A partly filled 5f shell has several states in r²SCAN, and a calculation can end in one that is up to 0.1 eV per atom above the lowest, with another gap and another ranking of the magnetic orders.", "The ground state's moments on neptunium are the spins alone, without the orbital moments that spin–orbit coupling brings. The real moments on neptunium, and their order, may be quite different, or they may vanish.", "The ground state's two gaps alone don't show whether spin–orbit coupling has inverted the bands.", "With moments on an open 5f shell, the gap in r²SCAN+rVV10 was typically one to two thirds of HSE06's in our tests, both without spin–orbit coupling, which may narrow them.", "With spin–orbit coupling a gap in r²SCAN+rVV10 is usually too narrow, unless the bands are inverted, so it needn't be nearer the real one than the gap without.", "r²SCAN+rVV10 can choose the wrong magnetic order, or give one to a crystal that really has none."], "caution": "The crystal's structure or ground state is in some doubt; see the notes after the results.", "structure": {"cell": {"a": 9.192, "c": 22.152}, "sites": [["Na", "3a", 0, 0, 0], ["Na", "9e", 0.5, 0, 0], ["La", "9d", 0.5, 0, 0.5], ["Np", "3b", 0, 0, 0.5], ["Te", "6c", 0, 0, 0.249], ["Te", "18h", 0.1645, 0.8355, 0.5813]], "relaxed_in": "r²SCAN+rVV10", "starting_structure": "a calculated one from the Alexandria database"}, "values": {"filled_shells": {"La 5d": {"electrons_per_atom": 1.8, "centre_eV": null, "lower_mark_eV": null, "upper_mark_eV": -1.4}, "La 4f": {"electrons_per_atom": 0.2, "centre_eV": -1.35, "lower_mark_eV": -3.5, "upper_mark_eV": -0.6}, "Np 6d": {"electrons_per_atom": 1.9, "centre_eV": null, "lower_mark_eV": null, "upper_mark_eV": -1.5}, "Np 5f": {"electrons_per_atom": 4.2, "centre_eV": -0.57, "lower_mark_eV": -1.5, "upper_mark_eV": -0.2}, "Te 5s": {"electrons_per_atom": 1.7, "centre_eV": -10.33, "lower_mark_eV": -10.6, "upper_mark_eV": -10.0}, "Te 5p": {"electrons_per_atom": 4.7, "centre_eV": -1.93, "lower_mark_eV": -3.0, "upper_mark_eV": -1.0}}, "shares_within_0.3_eV_of_the_valence_band_top_percent": {"Np 5f": 62, "Te 5p": 30, "La 5d": 4, "La 4f": 2, "Np 6d": 1, "the rest": 1}, "shares_within_0.3_eV_of_the_conduction_band_bottom_percent": {"La 5d": 58, "Np 6d": 18, "Te 5p": 8, "Np 5f": 4, "La 4f": 2, "the rest": 9}, "shares_of_the_highest_filled_state_percent": {"Np 5f": 48, "Te 5p": 46, "La 4f": 5, "the rest": 1}, "shares_of_the_lowest_empty_state_percent": {"La 5d": 59, "Np 6d": 26, "Te 5p": 7, "the rest": 8}, "other_spins_edge_below_the_valence_band_top_eV": 0.62, "other_spins_edge_above_the_conduction_band_bottom_eV": 0.14, "top_and_bottom_have_opposite_spins": false}, "ground_state": {"method": "r²SCAN+rVV10", "program": "our DFT code", "energy_above_hull_meV_per_atom": 1, "magnetic_order": "ferromagnetic", "kind_of_order_is_decided_in_this_method": false}, "notes_on_the_results": {"notes": ["Part of La 5d lies far down, among the s bands, which pull its lower mark down to −8.7 eV, and can pull its centre too, which comes out at −2.67 eV, so neither is given as a value.", "Part of Np 6d lies far down, among the s bands, which pull its lower mark down to −10.1 eV, and can pull its centre too, which comes out at −3.02 eV, so neither is given as a value.", "The remaining notes are on the crystal's structure and ground state.", "The magnetic order is undecided, since the lowest states are too close to rank with confidence.", "The gap depends on the order: in r²SCAN+rVV10 and on the same k-points, another state, with opposed spins and no net moment, has a gap that is 0.08 eV wider.", "The magnetic order is in doubt, since the runs that ranked the orders may have filled the orbitals differently."]}, "run_times": {"this_property": ["Our DFT code, r²SCAN+rVV10 single point with density of states (16 atoms, 4×4×4 k-mesh, 8×8×8 k-mesh for the density of states, spin-polarised): 3.0 min on 16 vCPUs (Intel Xeon)."]}}